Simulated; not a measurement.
{"formula": "BaIr2Ga9", "space_group": "P6/mmm", "property": "Mössbauer parameters", "of": {"nucleus": "193Ir"}, "method": {"name": "r²SCAN", "program": "dft", "known_error": "These runs use's own PAW data, which differ from the ground state's."}, "notes": ["Spin–orbit coupling is left out, which can move the gradients at and beside Ir. In our tests it moved some heavy elements' by next to nothing, and Bi's in Bi₂Se₃ by over half."], "caution": "Some of these results are doubtful; see the notes after them.", "structure": {"cell": {"a": 8.126, "c": 4.03}, "sites": [["Ba", "1a", 0, 0, 0], ["Ir", "2c", "1/3", "2/3", 0], ["Ga", "3f", 0.5, 0, 0], ["Ga", "6m", 0.2064, 0.4128, 0.5]], "relaxed_in": "r²SCAN", "starting_structure": "a calculated one from the Alexandria database"}, "values": {"sites": {"Ir": {"isomer_shift_mm_per_s": 0.26, "quadrupole_splitting_mm_per_s": -0.19}}}, "ground_state": {"method": "r²SCAN", "program": "dft", "energy_above_hull_meV_per_atom": 13, "magnetic_order": "none"}, "notes_on_the_results": {"notes": ["The parameters are for atoms at rest. Velocities are for the γ ray of 73 keV. The splitting has the sign of eQVzz, for the ground level's tabulated quadrupole moment Q of +751 mb (Stone, IAEA, INDC(NDS)-0833, 2021).", "At Ir, a coarser mesh of k-points changes the quadrupole splitting by 0.07 mm/s.", "So its gradient, in 10²¹ V/m², isn't given as a value: Vzz = −1.23 along c and η = 0.", "By Löwdin's projections in the DFT code, Ir's d orbitals hold 8.08 electrons, and dxy + dx²−y² − (dxz + dyz)/2 − dz² is −0.12, with z along the axis of Vzz. These counts move charge from anions to cations, so they compare only between sites with like neighbours, and to about 0.03 electron. A positive imbalance makes Vzz more positive, but uneven p orbitals, which aren't counted, often outweigh it.", "The isomer shift is against Ir metal, from the density at the nucleus by a straight line that is fitted to the measured shifts of 7 sites. So few sites make the known error itself unsure, and five of them are complex ions, which we calculated in salts of our own choice."]}, "run_times": {"this_property": ["r²SCAN single point with electric field gradients (12 atoms, 1,024 k-points): 2.0 min on 4 vCPUs (Intel Xeon).", "r²SCAN single point with electric field gradients on a coarser k-mesh as a check (12 atoms, 432 k-points): 29 s on 4 vCPUs (Intel Xeon).", "r²SCAN single point (12 atoms, 432 k-points): 32 s on 4 vCPUs (AMD EPYC).", "Together these used 12 vCPU-minutes."]}}